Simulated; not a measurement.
{"formula": "Ca3RhGa2", "space_group": "Pnma", "property": "orbital make-up of the electronic states", "method": {"name": "r²SCAN, with Löwdin's projections of the states", "program": "our DFT code", "known_error": "In our tests on 61 crystals, our DFT code and VASP agreed within 0.05 eV on a centre and 1 point on a share nine times in ten, but another choice of orbitals often changes a share by 10 to 60% of itself, and typically moves a centre by 0.1 eV, or by 0.3 for an early metal's d and 0.7 for a metal's p."}, "notes": ["Our DFT code projects the states on free atoms' orbitals, made orthogonal by Löwdin's method, and our own script averages over energy, so counts and shares are approximate.", "A shell's centre is the mean energy of the middle 80% of its filled states, over all its element's atoms, and its marks are the means around their 10% and 90% points. Its count includes its share of the bonds, so a formally empty shell has one too.", "Energies are from the Fermi level, and states are counted down to −12 eV, or −17 for Ga 4s and Ga 4p. A shell may have gaps between its marks, so its centre is a mean and needn't be a level. Weight in a distant band can pull a mark far out, and the centre too.", "Densities of states are of both spins, and are converged to about 5%, except beside narrow peaks and in dips. Those at the Fermi level are averaged over about 0.1 eV, so beside a steep edge they take in its tail.", "The rest of the states lies in shells that aren't named, such as most elements' outer s, or in no orbital, as between the atoms. Most metals' empty p shells aren't projected on, so their neighbours' counts and shares take in part of that weight.", "The empty d shell of Ca is projected on for the shares, and not for the counts.", "The d shell of Ca is wide enough to take in part of the neighbours' states, so its weight at the Fermi level can be too high."], "structure": {"cell": {"a": 11.921, "b": 4.196, "c": 12.381}, "sites": [["Ca", "4c", 0.059, 0.25, 0.1195], ["Ca", "4c", 0.2144, 0.25, 0.7912], ["Ca", "4c", 0.3861, 0.25, 0.0483], ["Rh", "4c", 0.1227, 0.25, 0.3613], ["Ga", "4c", 0.2951, 0.25, 0.482], ["Ga", "4c", 0.471, 0.25, 0.8096]], "relaxed_in": "r²SCAN", "starting_structure": "a calculated one from the Alexandria database"}, "values": {"filled_shells": {"Rh 4d": {"electrons_per_atom": 8.7, "centre_eV": -2.39, "lower_mark_eV": -3.3, "upper_mark_eV": -1.3}, "Ga 4s": {"electrons_per_atom": 1.6, "centre_eV": -6.19, "lower_mark_eV": -7.2, "upper_mark_eV": -2.7}, "Ga 4p": {"electrons_per_atom": 2.8, "centre_eV": -1.73, "lower_mark_eV": -3.2, "upper_mark_eV": -0.3}}, "states_at_the_fermi_level_per_eV_per_atom": 0.6, "mean_states_per_eV_per_atom_in_ranges_from_the_fermi_level": {"−1.5 to 0 eV": 0.54, "−0.3 to 0 eV": 0.65, "0 to 0.3 eV": 0.64, "0 to 1.5 eV": 0.7}, "shares_at_the_fermi_level_percent": {"Ga 4p": 48, "Ca 3d": 28, "Rh 4d": 13, "Ga 4s": 2, "the rest": 9}, "states_at_the_fermi_level_per_eV_per_atom_of_its_element": {"Ca 3d": 0.34, "Rh 4d": 0.46, "Ga 4s": 0.035, "Ga 4p": 0.87}}, "ground_state": {"method": "r²SCAN", "program": "our DFT code", "energy_above_hull_meV_per_atom": 38, "magnetic_order": "none"}, "notes_on_the_results": {"notes": ["Within 1.5 eV of the Fermi level the density of states, per eV and atom and averaged over about 0.1 eV, is highest (0.93) at +0.85 eV. It stays above half of that from −0.58 to +1.43 eV. Within 1.5 eV of the Fermi level it is lowest (0.28) at the lower end of that range."]}, "run_times": {"this_property": ["Our DFT code, r²SCAN single point with density of states, 2 runs (24 atoms, 81 k-points, 576-point k-mesh for the density of states): 89 s to 3.2 min each on 16 vCPUs.", "Of these, the runs added for the analysis of the shells (methods run: r²SCAN) used 51 vCPU-minutes.", "Of these, the runs added for the analysis of the Fermi level (methods run: r²SCAN) used 24 vCPU-minutes.", "A calculation may also rest on runs that weren't added for it."]}}